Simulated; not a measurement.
{"formula": "IrPd5Al6", "space_group": "Immm", "property": "orbital make-up of the electronic states", "method": {"name": "r²SCAN, with Löwdin's projections of the states", "program": "our DFT code", "known_error": "In our tests on 61 crystals, our DFT code and VASP agreed within 0.05 eV on a centre and 1 point on a share nine times in ten, but another choice of orbitals often changes a share by 10 to 60% of itself, and typically moves a centre by 0.1 eV, or by 0.3 for an early metal's d and 0.7 for a metal's p."}, "notes": ["Our DFT code projects the states on free atoms' orbitals, made orthogonal by Löwdin's method, and our own script averages over energy, so counts and shares are approximate.", "A shell's centre is the mean energy of the middle 80% of its filled states, over all its element's atoms, and its marks are the means around their 10% and 90% points. Its count includes its share of the bonds, so a formally empty shell has one too.", "Energies are from the Fermi level, and states are counted down to −12 eV, or −17 for Al 3p. A shell may have gaps between its marks, so its centre is a mean and needn't be a level. Weight in a distant band can pull a mark far out, and the centre too.", "Densities of states are of both spins, and are converged to about 5%, except beside narrow peaks and in dips. Those at the Fermi level are averaged over about 0.1 eV, so beside a steep edge they take in its tail.", "The rest of the states lies in shells that aren't named, such as most elements' outer s, or in no orbital, as between the atoms. Most metals' empty p shells aren't projected on, so their neighbours' counts and shares take in part of that weight.", "These states are calculated without spin–orbit coupling, which would split Ir 5d."], "structure": {"cell": {"a": 4.32, "b": 6.042, "c": 12.96}, "sites": [["Ir", "2a", 0, 0, 0], ["Pd", "2d", 0.5, 0, 0.5], ["Pd", "4i", 0, 0, 0.3326], ["Pd", "4j", 0.5, 0, 0.1681], ["Al", "4h", 0, 0.2547, 0.5], ["Al", "8l", 0, 0.2478, 0.1646]], "relaxed_in": "r²SCAN", "starting_structure": "a calculated one from the Alexandria database"}, "values": {"filled_shells": {"Ir 5d": {"electrons_per_atom": 8.3, "centre_eV": -3.5, "lower_mark_eV": -6.1, "upper_mark_eV": -1.4}, "Pd 4d": {"electrons_per_atom": 9.4, "centre_eV": -4.19, "lower_mark_eV": -6.2, "upper_mark_eV": -2.3}, "Al 3p": {"electrons_per_atom": 2.2, "centre_eV": -4.57, "lower_mark_eV": -8.3, "upper_mark_eV": -0.8}}, "states_at_the_fermi_level_per_eV_per_atom": 0.35, "mean_states_per_eV_per_atom_in_ranges_from_the_fermi_level": {"−1.5 to 0 eV": 0.35, "−0.3 to 0 eV": 0.4, "0 to 0.3 eV": 0.32, "0 to 1.5 eV": 0.26}, "shares_at_the_fermi_level_percent": {"Al 3p": 40, "Pd 4d": 27, "Ir 5d": 17, "the rest": 16}, "states_at_the_fermi_level_per_eV_per_atom_of_its_element": {"Ir 5d": 0.71, "Pd 4d": 0.23, "Al 3p": 0.28}}, "ground_state": {"method": "r²SCAN", "program": "our DFT code", "energy_above_hull_meV_per_atom": 47, "magnetic_order": "none"}, "notes_on_the_results": {"notes": ["Within 1.5 eV of the Fermi level the density of states, per eV and atom and averaged over about 0.1 eV, is highest (0.44) at −0.95 eV. It stays above half of that from −1.28 to +0.93 eV. Within 1.5 eV of the Fermi level it is lowest (0.15) at the lower end of that range.", "The remaining notes are on the crystal's structure and ground state.", "The crystal's relaxation began in space group C2/m with 12 atoms in the primitive cell, and ended within 0.03 Å of the higher symmetry of space group Immm."]}, "run_times": {"this_property": ["Our DFT code, r²SCAN single point with density of states (12 atoms, 441 k-points, 2,304-point k-mesh for the density of states): 39 s on 16 vCPUs (AMD EPYC)."]}}